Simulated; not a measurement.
{"series": "Ions by the loss of X from Mo(CO)(NO)X, in the gas", "what_changes": "the ligand X", "about": "These values are gathered from the members' own records, and the series may have further members that aren't given here. A pair of members is compared in the methods that have both. The methods disagree on it if two put it in opposite orders, each by more than any stated margin, and it's otherwise too close to tell if one is within that margin. Signs are counted likewise. A percentage is null where the mean size is within the margin. Agreement between methods doesn't show that they're right.", "quantities": [{"quantity": "the threshold at 0 K of dissociative attachment, with the electron on what is lost, in eV", "methods_and_checks": ["A threshold is the least energy that an electron has to bring for the parts at rest, with no barrier or resonance calculated, and a negative one means that the step gives out energy. Single points in PySCF, in a triple-zeta basis with diffuse functions (quadruple zeta for CCSD(T)), on ωB97X-D3(BJ) structures, with a shared spin–orbit shift and, unless the value is vertical, zero-point energy. A member may never have been made. Each ion has the lowest form that any start reached. Other isomers weren't searched for, and may lie lower. Thresholds of attachment aren't checked against measurements."], "members": [{"member": "e⁻ + MoCp(CO)(NO) → Mo(CO)(NO) + Cp⁻ (X = Cp)", "note": "The double hybrid lies 1.00 eV outside the other functionals' range for this value. Either side may be wrong, as where one determinant describes a species badly. The quartet of Mo(CO)(NO) lies too close to its doublet to be sure of its spin. Its own record has more doubts.", "ωB97M-V": 2.79, "PBE0-D3(BJ)": 2.68, "r²SCAN-D4": 2.62, "B2GP-PLYP-D3(BJ)": 3.79}, {"member": "e⁻ + Mo(MeCp)(CO)(NO) → Mo(CO)(NO) + MeCp⁻ (X = MeCp, methylcyclopentadienyl)", "note": "The double hybrid lies 1.04 eV outside the other functionals' range for this value. Either side may be wrong, as where one determinant describes a species badly. The quartet of Mo(CO)(NO) lies too close to its doublet to be sure of its spin. Its own record has more doubts.", "ωB97M-V": 2.96, "PBE0-D3(BJ)": 2.85, "r²SCAN-D4": 2.78, "B2GP-PLYP-D3(BJ)": 3.99}, {"member": "e⁻ + Mo(EtCp)(CO)(NO) → Mo(CO)(NO) + EtCp⁻ (X = EtCp, ethylcyclopentadienyl)", "note": "The double hybrid lies 1.04 eV outside the other functionals' range for this value. Either side may be wrong, as where one determinant describes a species badly. The quartet of Mo(CO)(NO) lies too close to its doublet to be sure of its spin. Its own record has more doubts.", "ωB97M-V": 2.93, "PBE0-D3(BJ)": 2.82, "r²SCAN-D4": 2.74, "B2GP-PLYP-D3(BJ)": 3.96}], "agreement": {"margin": 0.05, "all methods": {"on_each_member's_sign": {"agree": 3, "disagree": 0}, "on_each_pair's_order": {"agree": 2, "disagree": 0, "too_close_to_tell": 1}}, "PBE0-D3(BJ) against ωB97M-V": {"on_each_member's_sign": {"agree": 3, "disagree": 0}, "on_each_pair's_order": {"agree": 2, "disagree": 0, "too_close_to_tell": 1}, "mean_difference": -0.11, "mean_absolute_difference_as_percent_of_the_mean_size": 3.8, "mean_absolute_difference_in_changes_between_members_as_percent_of_their_mean_size": 0.0}, "r²SCAN-D4 against ωB97M-V": {"on_each_member's_sign": {"agree": 3, "disagree": 0}, "on_each_pair's_order": {"agree": 2, "disagree": 0, "too_close_to_tell": 1}, "mean_difference": -0.18, "mean_absolute_difference_as_percent_of_the_mean_size": 6.2, "mean_absolute_difference_in_changes_between_members_as_percent_of_their_mean_size": 11.8}, "B2GP-PLYP-D3(BJ) against ωB97M-V": {"on_each_member's_sign": {"agree": 3, "disagree": 0}, "on_each_pair's_order": {"agree": 2, "disagree": 0, "too_close_to_tell": 1}, "mean_difference": 1.02, "mean_absolute_difference_as_percent_of_the_mean_size": 35.3, "mean_absolute_difference_in_changes_between_members_as_percent_of_their_mean_size": 17.6}}}, {"quantity": "the threshold at 0 K of dissociative ionisation, in eV", "methods_and_checks": ["A threshold is the least energy that an electron has to bring for the parts at rest, with no barrier or resonance calculated, and a negative one means that the step gives out energy. Single points in PySCF, in a triple-zeta basis with diffuse functions (quadruple zeta for CCSD(T)), on ωB97X-D3(BJ) structures, with a shared spin–orbit shift and, unless the value is vertical, zero-point energy. A member may never have been made. Each ion has the lowest form that any start reached. Other isomers weren't searched for, and may lie lower. The check that follows covers only the members that are marked as within it. On 16 measured thresholds of dissociative ionisation (of halomethanes, three hydrides and three carbonyls), ωB97M-V is off by a mean of 0.25 eV (2.1%), which passes the limit of 3% that was set beforehand, as do its trends."], "members": [{"member": "e⁻ + MoCp(CO)(NO) → Mo(CO)(NO)⁺ + Cp + 2 e⁻ (X = Cp)", "note": "The double hybrid lies 1.19 eV outside the other functionals' range for this value. Either side may be wrong, as where one determinant describes a species badly. In ωB97M-V, Mo(CO)(NO)⁺ is a mixture of spins (⟨S²⟩ is 2.25, against 2.00 for a pure triplet), and no energy is corrected for that.", "ωB97M-V": 11.46, "PBE0-D3(BJ)": 11.57, "r²SCAN-D4": 11.62, "B2GP-PLYP-D3(BJ)": 12.82}, {"member": "e⁻ + Mo(MeCp)(CO)(NO) → Mo(CO)(NO)⁺ + MeCp + 2 e⁻ (X = MeCp, methylcyclopentadienyl)", "note": "The double hybrid lies 1.24 eV outside the other functionals' range for this value. Either side may be wrong, as where one determinant describes a species badly. In ωB97M-V, Mo(CO)(NO)⁺ is a mixture of spins (⟨S²⟩ is 2.25, against 2.00 for a pure triplet), and no energy is corrected for that.", "ωB97M-V": 11.45, "PBE0-D3(BJ)": 11.55, "r²SCAN-D4": 11.59, "B2GP-PLYP-D3(BJ)": 12.84}, {"member": "e⁻ + Mo(EtCp)(CO)(NO) → Mo(CO)(NO)⁺ + EtCp + 2 e⁻ (X = EtCp, ethylcyclopentadienyl)", "note": "The double hybrid lies 1.26 eV outside the other functionals' range for this value. Either side may be wrong, as where one determinant describes a species badly. In ωB97M-V, Mo(CO)(NO)⁺ is a mixture of spins (⟨S²⟩ is 2.25, against 2.00 for a pure triplet), and no energy is corrected for that.", "ωB97M-V": 11.49, "PBE0-D3(BJ)": 11.58, "r²SCAN-D4": 11.62, "B2GP-PLYP-D3(BJ)": 12.88}], "agreement": {"margin": 0.05, "all methods": {"on_each_member's_sign": {"agree": 3, "disagree": 0}, "on_each_pair's_order": {"agree": 0, "disagree": 0, "too_close_to_tell": 3}}, "PBE0-D3(BJ) against ωB97M-V": {"on_each_member's_sign": {"agree": 3, "disagree": 0}, "on_each_pair's_order": {"agree": 0, "disagree": 0, "too_close_to_tell": 3}, "mean_difference": 0.1, "mean_absolute_difference_as_percent_of_the_mean_size": 0.9, "mean_absolute_difference_in_changes_between_members_as_percent_of_their_mean_size": null}, "r²SCAN-D4 against ωB97M-V": {"on_each_member's_sign": {"agree": 3, "disagree": 0}, "on_each_pair's_order": {"agree": 0, "disagree": 0, "too_close_to_tell": 3}, "mean_difference": 0.143, "mean_absolute_difference_as_percent_of_the_mean_size": 1.2, "mean_absolute_difference_in_changes_between_members_as_percent_of_their_mean_size": null}, "B2GP-PLYP-D3(BJ) against ωB97M-V": {"on_each_member's_sign": {"agree": 3, "disagree": 0}, "on_each_pair's_order": {"agree": 0, "disagree": 0, "too_close_to_tell": 3}, "mean_difference": 1.38, "mean_absolute_difference_as_percent_of_the_mean_size": 12.0, "mean_absolute_difference_in_changes_between_members_as_percent_of_their_mean_size": null}}}, {"quantity": "the threshold at 0 K of dissociative attachment, with the electron on what remains, in eV", "methods_and_checks": ["A threshold is the least energy that an electron has to bring for the parts at rest, with no barrier or resonance calculated, and a negative one means that the step gives out energy. Single points in PySCF, in a triple-zeta basis with diffuse functions (quadruple zeta for CCSD(T)), on ωB97X-D3(BJ) structures, with a shared spin–orbit shift and, unless the value is vertical, zero-point energy. A member may never have been made. Each ion has the lowest form that any start reached. Other isomers weren't searched for, and may lie lower. Thresholds of attachment aren't checked against measurements."], "members": [{"member": "e⁻ + MoCp(CO)(NO) → Mo(CO)(NO)⁻ + Cp (X = Cp)", "note": "In ωB97M-V, Mo(CO)(NO)⁻ is a mixture of spins (⟨S²⟩ is 0.69, against 0.00 for a pure singlet), and no energy is corrected for that.", "ωB97M-V": 3.4, "PBE0-D3(BJ)": 3.2, "r²SCAN-D4": 3.05, "B2GP-PLYP-D3(BJ)": 3.67}, {"member": "e⁻ + Mo(MeCp)(CO)(NO) → Mo(CO)(NO)⁻ + MeCp (X = MeCp, methylcyclopentadienyl)", "note": "In ωB97M-V, Mo(CO)(NO)⁻ is a mixture of spins (⟨S²⟩ is 0.69, against 0.00 for a pure singlet), and no energy is corrected for that.", "ωB97M-V": 3.39, "PBE0-D3(BJ)": 3.18, "r²SCAN-D4": 3.02, "B2GP-PLYP-D3(BJ)": 3.7}, {"member": "e⁻ + Mo(EtCp)(CO)(NO) → Mo(CO)(NO)⁻ + EtCp (X = EtCp, ethylcyclopentadienyl)", "note": "In ωB97M-V, Mo(CO)(NO)⁻ is a mixture of spins (⟨S²⟩ is 0.69, against 0.00 for a pure singlet), and no energy is corrected for that.", "ωB97M-V": 3.42, "PBE0-D3(BJ)": 3.22, "r²SCAN-D4": 3.05, "B2GP-PLYP-D3(BJ)": 3.74}], "agreement": {"margin": 0.05, "all methods": {"on_each_member's_sign": {"agree": 3, "disagree": 0}, "on_each_pair's_order": {"agree": 0, "disagree": 0, "too_close_to_tell": 3}}, "PBE0-D3(BJ) against ωB97M-V": {"on_each_member's_sign": {"agree": 3, "disagree": 0}, "on_each_pair's_order": {"agree": 0, "disagree": 0, "too_close_to_tell": 3}, "mean_difference": -0.203, "mean_absolute_difference_as_percent_of_the_mean_size": 6.0, "mean_absolute_difference_in_changes_between_members_as_percent_of_their_mean_size": null}, "r²SCAN-D4 against ωB97M-V": {"on_each_member's_sign": {"agree": 3, "disagree": 0}, "on_each_pair's_order": {"agree": 0, "disagree": 0, "too_close_to_tell": 3}, "mean_difference": -0.363, "mean_absolute_difference_as_percent_of_the_mean_size": 10.7, "mean_absolute_difference_in_changes_between_members_as_percent_of_their_mean_size": null}, "B2GP-PLYP-D3(BJ) against ωB97M-V": {"on_each_member's_sign": {"agree": 3, "disagree": 0}, "on_each_pair's_order": {"agree": 0, "disagree": 0, "too_close_to_tell": 3}, "mean_difference": 0.3, "mean_absolute_difference_as_percent_of_the_mean_size": 8.8, "mean_absolute_difference_in_changes_between_members_as_percent_of_their_mean_size": null}}}]}